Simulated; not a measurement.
{"material": "amorphous Ta₀.₆La₀.₄O₂.₁ on GaN", "family": "amorphous insulators on GaN and silicon carbide", "design": {"channel": "GaN", "host": "Ta", "guest": "La", "share": 0.4, "nitrogen": 0}, "what": "one periodic stack of amorphous Ta₀.₆La₀.₄O₂.₁ and GaN(0001), with two interfaces", "formula": "Ga120La13Ta19H18N120O76", "method": "Quenched from the melt with the learned potential PET-MAD, and partly relaxed in r²SCAN with the channel's inner planes held. The barriers use this stack's line-up, HSE06 edges for the channel, and dielectric-dependent PBE0 edges for the vibrating glass. The channel is two mirrored halves, whose backs are capped with hydrogen and face each other across a gap.", "check_against_measurements": {"summary": "Barriers for holes were compared with 18 photoemission values from three groups, mostly of simple oxides on GaN. A change of insulator within one group's values was 0.63 eV off, against 1.03 eV for predicting no change, but among the metal oxides alone it was hardly better than predicting no change. Barriers for electrons failed the same check (1.6 eV off, no better than no change), and oxynitrides, the interface's own dipole and the other properties are unchecked.", "properties": {"barrier for holes": {"bar": "missed, with an error in a change of 0.63 eV, where 0.5 was allowed and predicting no change gives 1.03", "least_change_taken_as_resolved": "0.65 eV"}}, "failed": {"barrier for electrons": "an error in a change of 1.63 eV, against a bar of 0.50 and 1.60 for predicting no change"}}, "known_limit": "Against 12 measured cases on GaN and SiC, ten of this method's conduction edges were within about 0.8 eV, as often high as low. MgO's was about 3 eV too low, and that of an oxide of Al and Ti 1.5 eV too high. So a change in the barrier for electrons between insulators was no better than predicting none.", "caveats": ["By our own rule, a cell is partly crystallised if its cations' strongest Bragg peak is over half a perfect crystal's. Glassy ones have 0.15 to 0.4 of it, and some lie between.", "The hybrid's gaps of these glasses can miss those of real films by about 2 eV either way. Silica's is 9.9 eV against a measured 8.9 (Afanas'ev and Stesmans, 2000), and MgO's barriers on GaN are 2.3 eV for holes and 0.1 for electrons, against a measured 1.2 and 2.8 (Supardan and colleagues, 2019)."], "against_photoemission": "This very pair wasn't compared. In the check's Ta₂O₅ on GaN, the insulator's conduction edge over the channel's valence edge is 0.78 eV above one group's measured value, and the barrier for holes is 0.44 eV above one group's measured value. This design may miss by another amount.", "quench_ps": 13.8, "partly_crystallised": false, "strongest_bragg_peak_of_the_cations": 0.378, "barriers_ev": {"electrons": 1.62, "holes": 1.091}, "r2scan_gap_at_one_k_point_ev": 2.388, "largest_force_left_ev_angstrom": 0.049, "structure_from_learned_potential": {"lattice_angstrom": [[9.567, 5.524, 0.0], [-9.567, 5.524, 0.0], [0.0, 0.0, 46.251]], "sites_fractional": [["Ga", 0.995, 0.4991, 0.6075], ["Ga", 0.1604, 0.8331, 0.6049], ["Ga", 0.9985, 0.0054, 0.6058], ["Ga", 0.1644, 0.3328, 0.6023], ["Ga", 0.3311, 0.6612, 0.6065], ["Ga", 0.3323, 0.1653, 0.604], ["Ga", 0.4936, 0.4963, 0.6068], ["Ga", 0.6707, 0.8327, 0.6088], ["Ga", 0.493, 0.996, 0.6062], ["Ga", 0.6635, 0.333, 0.6069], ["Ga", 0.828, 0.6608, 0.6075], ["Ga", 0.8287, 0.1672, 0.6049], ["N", 0.1645, 0.6656, 0.594], ["N", 0.3289, 0.9972, 0.5913], ["N", 0.1661, 0.1656, 0.5915], ["N", 0.3315, 0.4986, 0.5911], ["N", 0.4999, 0.8304, 0.594], ["N", 0.4988, 0.3333, 0.5923], ["N", 0.6622, 0.6624, 0.5938], ["N", 0.8309, 0.0012, 0.5924], ["N", 0.6604, 0.1647, 0.5933], ["N", 0.8297, 0.4972, 0.5923], ["N", 0.9917, 0.8333, 0.5931], ["N", 0.9963, 0.3346, 0.592], ["Ga", 0.1664, 0.6661, 0.5509], ["Ga", 0.3331, 0.9995, 0.5497], ["Ga", 0.1665, 0.1658, 0.5495], ["Ga", 0.3342, 0.5006, 0.5496], ["Ga", 0.5006, 0.8328, 0.5513], ["Ga", 0.5006, 0.3341, 0.5503], ["Ga", 0.6662, 0.6663, 0.5512], ["Ga", 0.8325, 0.9995, 0.5504], ["Ga", 0.6655, 0.1667, 0.5506], ["Ga", 0.8329, 0.4998, 0.5505], ["Ga", 0.9982, 0.833, 0.5506], ["Ga", 0.999, 0.334, 0.55], ["N", 0.0, 0.5, 0.5366], ["N", 0.1667, 0.8333, 0.5366], ["N", 0.0, 0.0, 0.5366], ["N", 0.1667, 0.3333, 0.5366], ["N", 0.3333, 0.6667, 0.5366], ["N", 0.3333, 0.1667, 0.5366], ["N", 0.5, 0.5, 0.5366], ["N", 0.6667, 0.8333, 0.5366], ["N", 0.5, 0.0, 0.5366], ["N", 0.6667, 0.3333, 0.5366], ["N", 0.8333, 0.6667, 0.5366], ["N", 0.8333, 0.1667, 0.5366], ["Ga", 0.0, 0.5, 0.4943], ["Ga", 0.1667, 0.8333, 0.4943], ["Ga", 0.0, 0.0, 0.4943], ["Ga", 0.1667, 0.3333, 0.4943], ["Ga", 0.3333, 0.6667, 0.4943], ["Ga", 0.3333, 0.1667, 0.4943], ["Ga", 0.5, 0.5, 0.4943], ["Ga", 0.6667, 0.8333, 0.4943], ["Ga", 0.5, 0.0, 0.4943], ["Ga", 0.6667, 0.3333, 0.4943], ["Ga", 0.8333, 0.6667, 0.4943], ["Ga", 0.8333, 0.1667, 0.4943], ["N", 0.1667, 0.6667, 0.4805], ["N", 0.3333, 1.0, 0.4805], ["N", 0.1667, 0.1667, 0.4805], ["N", 0.3333, 0.5, 0.4805], ["N", 0.5, 0.8333, 0.4805], ["N", 0.5, 0.3333, 0.4805], ["N", 0.6667, 0.6667, 0.4805], ["N", 0.8333, 1.0, 0.4805], ["N", 0.6667, 0.1667, 0.4805], ["N", 0.8333, 0.5, 0.4805], ["N", 0.0, 0.8333, 0.4805], ["N", 1.0, 0.3333, 0.4805], ["Ga", 0.1667, 0.6667, 0.4382], ["Ga", 0.3333, 1.0, 0.4382], ["Ga", 0.1667, 0.1667, 0.4382], ["Ga", 0.3333, 0.5, 0.4382], ["Ga", 0.5, 0.8333, 0.4382], ["Ga", 0.5, 0.3333, 0.4382], ["Ga", 0.6667, 0.6667, 0.4382], ["Ga", 0.8333, 1.0, 0.4382], ["Ga", 0.6667, 0.1667, 0.4382], ["Ga", 0.8333, 0.5, 0.4382], ["Ga", 0.0, 0.8333, 0.4382], ["Ga", 1.0, 0.3333, 0.4382], ["N", 0.0, 0.5, 0.4243], ["N", 0.1667, 0.8333, 0.4243], ["N", 0.0, 0.0, 0.4243], ["N", 0.1667, 0.3333, 0.4243], ["N", 0.3333, 0.6667, 0.4243], ["N", 0.3333, 0.1667, 0.4243], ["N", 0.5, 0.5, 0.4243], ["N", 0.6667, 0.8333, 0.4243], ["N", 0.5, 0.0, 0.4243], ["N", 0.6667, 0.3333, 0.4243], ["N", 0.8333, 0.6667, 0.4243], ["N", 0.8333, 0.1667, 0.4243], ["Ga", 0.0, 0.5, 0.382], ["Ga", 0.1667, 0.8333, 0.382], ["Ga", 0.0, 0.0, 0.382], ["Ga", 0.1667, 0.3333, 0.382], ["Ga", 0.3333, 0.6667, 0.382], ["Ga", 0.3333, 0.1667, 0.382], ["Ga", 0.5, 0.5, 0.382], ["Ga", 0.6667, 0.8333, 0.382], ["Ga", 0.5, 0.0, 0.382], ["Ga", 0.6667, 0.3333, 0.382], ["Ga", 0.8333, 0.6667, 0.382], ["Ga", 0.8333, 0.1667, 0.382], ["N", 0.1667, 0.6667, 0.3682], ["N", 0.3333, 1.0, 0.3682], ["N", 0.1667, 0.1667, 0.3682], ["N", 0.3333, 0.5, 0.3682], ["N", 0.5, 0.8333, 0.3682], ["N", 0.5, 0.3333, 0.3682], ["N", 0.6667, 0.6667, 0.3682], ["N", 0.8333, 1.0, 0.3682], ["N", 0.6667, 0.1667, 0.3682], ["N", 0.8333, 0.5, 0.3682], ["N", 0.0, 0.8333, 0.3682], ["N", 1.0, 0.3333, 0.3682], ["H", 0.3333, 1.0, 0.3461], ["H", 0.1667, 0.1667, 0.3461], ["H", 0.3333, 0.5, 0.3461], ["H", 0.5, 0.8333, 0.3461], ["H", 0.6667, 0.6667, 0.3461], ["H", 0.6667, 0.1667, 0.3461], ["H", 0.8333, 0.5, 0.3461], ["H", 0.0, 0.8333, 0.3461], ["H", 1.0, 0.3333, 0.3461], ["Ga", 0.0028, 0.5048, 0.0005], ["Ga", 0.1743, 0.8339, 0.0038], ["Ga", 0.0047, 0.9988, 0.0006], ["Ga", 0.168, 0.3357, 0.9973], ["Ga", 0.335, 0.6666, 0.001], ["Ga", 0.3374, 0.1672, 0.0001], ["Ga", 0.501, 0.5, 0.0008], ["Ga", 0.6716, 0.8341, 0.9979], ["Ga", 0.5079, 0.9985, 0.0032], ["Ga", 0.6679, 0.3305, 0.0016], ["Ga", 0.8281, 0.6629, 0.0009], ["Ga", 0.8389, 0.1629, 0.9996], ["N", 0.1692, 0.6656, 0.0157], ["N", 0.3409, 0.0038, 0.0154], ["N", 0.1703, 0.1697, 0.0123], ["N", 0.3334, 0.4974, 0.0135], ["N", 0.5049, 0.8297, 0.014], ["N", 0.5017, 0.3323, 0.0143], ["N", 0.6659, 0.6682, 0.0141], ["N", 0.8371, 0.9971, 0.0142], ["N", 0.6744, 0.1677, 0.0142], ["N", 0.8341, 0.499, 0.0141], ["N", 0.001, 0.8297, 0.0135], ["N", 0.002, 0.3349, 0.0128], ["Ga", 0.167, 0.6659, 0.0571], ["Ga", 0.3347, 0.0013, 0.0571], ["Ga", 0.1674, 0.1679, 0.0555], ["Ga", 0.3329, 0.499, 0.0558], ["Ga", 0.501, 0.832, 0.0563], ["Ga", 0.5001, 0.3332, 0.0563], ["Ga", 0.6664, 0.6675, 0.0561], ["Ga", 0.8332, 0.9992, 0.056], ["Ga", 0.6685, 0.1674, 0.0565], ["Ga", 0.8339, 0.5001, 0.0564], ["Ga", 0.9995, 0.8328, 0.0563], ["Ga", 0.0006, 0.3335, 0.0554], ["N", 0.0, 0.5, 0.07], ["N", 0.1667, 0.8333, 0.07], ["N", 0.0, 0.0, 0.07], ["N", 0.1667, 0.3333, 0.07], ["N", 0.3333, 0.6667, 0.07], ["N", 0.3333, 0.1667, 0.07], ["N", 0.5, 0.5, 0.07], ["N", 0.6667, 0.8333, 0.07], ["N", 0.5, 0.0, 0.07], ["N", 0.6667, 0.3333, 0.07], ["N", 0.8333, 0.6667, 0.07], ["N", 0.8333, 0.1667, 0.07], ["Ga", 0.0, 0.5, 0.1123], ["Ga", 0.1667, 0.8333, 0.1123], ["Ga", 0.0, 0.0, 0.1123], ["Ga", 0.1667, 0.3333, 0.1123], ["Ga", 0.3333, 0.6667, 0.1123], ["Ga", 0.3333, 0.1667, 0.1123], ["Ga", 0.5, 0.5, 0.1123], ["Ga", 0.6667, 0.8333, 0.1123], ["Ga", 0.5, 0.0, 0.1123], ["Ga", 0.6667, 0.3333, 0.1123], ["Ga", 0.8333, 0.6667, 0.1123], ["Ga", 0.8333, 0.1667, 0.1123], ["N", 0.1667, 0.6667, 0.1261], ["N", 0.3333, 1.0, 0.1261], ["N", 0.1667, 0.1667, 0.1261], ["N", 0.3333, 0.5, 0.1261], ["N", 0.5, 0.8333, 0.1261], ["N", 0.5, 0.3333, 0.1261], ["N", 0.6667, 0.6667, 0.1261], ["N", 0.8333, 1.0, 0.1261], ["N", 0.6667, 0.1667, 0.1261], ["N", 0.8333, 0.5, 0.1261], ["N", 0.0, 0.8333, 0.1261], ["N", 1.0, 0.3333, 0.1261], ["Ga", 0.1667, 0.6667, 0.1685], ["Ga", 0.3333, 1.0, 0.1685], ["Ga", 0.1667, 0.1667, 0.1685], ["Ga", 0.3333, 0.5, 0.1685], ["Ga", 0.5, 0.8333, 0.1685], ["Ga", 0.5, 0.3333, 0.1685], ["Ga", 0.6667, 0.6667, 0.1685], ["Ga", 0.8333, 1.0, 0.1685], ["Ga", 0.6667, 0.1667, 0.1685], ["Ga", 0.8333, 0.5, 0.1685], ["Ga", 0.0, 0.8333, 0.1685], ["Ga", 1.0, 0.3333, 0.1685], ["N", 0.0, 0.5, 0.1823], ["N", 0.1667, 0.8333, 0.1823], ["N", 0.0, 0.0, 0.1823], ["N", 0.1667, 0.3333, 0.1823], ["N", 0.3333, 0.6667, 0.1823], ["N", 0.3333, 0.1667, 0.1823], ["N", 0.5, 0.5, 0.1823], ["N", 0.6667, 0.8333, 0.1823], ["N", 0.5, 0.0, 0.1823], ["N", 0.6667, 0.3333, 0.1823], ["N", 0.8333, 0.6667, 0.1823], ["N", 0.8333, 0.1667, 0.1823], ["Ga", 0.0, 0.5, 0.2246], ["Ga", 0.1667, 0.8333, 0.2246], ["Ga", 0.0, 0.0, 0.2246], ["Ga", 0.1667, 0.3333, 0.2246], ["Ga", 0.3333, 0.6667, 0.2246], ["Ga", 0.3333, 0.1667, 0.2246], ["Ga", 0.5, 0.5, 0.2246], ["Ga", 0.6667, 0.8333, 0.2246], ["Ga", 0.5, 0.0, 0.2246], ["Ga", 0.6667, 0.3333, 0.2246], ["Ga", 0.8333, 0.6667, 0.2246], ["Ga", 0.8333, 0.1667, 0.2246], ["N", 0.1667, 0.6667, 0.2385], ["N", 0.3333, 1.0, 0.2385], ["N", 0.1667, 0.1667, 0.2385], ["N", 0.3333, 0.5, 0.2385], ["N", 0.5, 0.8333, 0.2385], ["N", 0.5, 0.3333, 0.2385], ["N", 0.6667, 0.6667, 0.2385], ["N", 0.8333, 1.0, 0.2385], ["N", 0.6667, 0.1667, 0.2385], ["N", 0.8333, 0.5, 0.2385], ["N", 0.0, 0.8333, 0.2385], ["N", 1.0, 0.3333, 0.2385], ["H", 0.3333, 1.0, 0.2605], ["H", 0.1667, 0.1667, 0.2605], ["H", 0.3333, 0.5, 0.2605], ["H", 0.5, 0.8333, 0.2605], ["H", 0.6667, 0.6667, 0.2605], ["H", 0.6667, 0.1667, 0.2605], ["H", 0.8333, 0.5, 0.2605], ["H", 0.0, 0.8333, 0.2605], ["H", 1.0, 0.3333, 0.2605], ["O", 0.848, 0.1383, 0.9604], ["O", 0.2235, 0.4899, 0.7551], ["O", 0.8163, 0.5157, 0.9138], ["O", 0.2124, 0.9832, 0.858], ["O", 0.7602, 0.9024, 0.7906], ["O", 0.8025, 0.6422, 0.961], ["O", 0.5047, 0.1175, 0.9147], ["Ta", 0.3738, 0.3763, 0.8286], ["La", 0.2716, 0.7782, 0.8748], ["O", 0.343, 0.3395, 0.6918], ["Ta", 0.9643, 0.7092, 0.7863], ["O", 0.7664, 0.7786, 0.7138], ["Ta", 0.3996, 0.6461, 0.7432], ["O", 0.2067, 0.8509, 0.9648], ["O", 0.621, 0.0965, 0.8305], ["O", 0.4028, 0.822, 0.83], ["O", 0.0982, 0.7572, 0.8167], ["O", 0.6596, 0.4014, 0.7442], ["O", 0.046, 0.0215, 0.8172], ["O", 0.1671, 0.9677, 0.6964], ["O", 0.2696, 0.2974, 0.8639], ["La", 0.5127, 0.8239, 0.674], ["O", 0.0104, 0.9909, 0.9602], ["Ta", 0.3005, 0.9808, 0.6684], ["O", 0.5173, 0.4897, 0.9617], ["O", 0.022, 0.5391, 0.9603], ["O", 0.4466, 0.1516, 0.6933], ["O", 0.2955, 0.4846, 0.8232], ["Ta", 0.4784, 0.3105, 0.6724], ["O", 0.9826, 0.408, 0.9086], ["Ta", 0.702, 0.5907, 0.7265], ["O", 0.7304, 0.1763, 0.7479], ["O", 0.3279, 0.8568, 0.6922], ["O", 0.6368, 0.462, 0.6915], ["O", 0.5102, 0.6766, 0.7783], ["O", 0.695, 0.838, 0.6478], ["O", 0.8963, 0.8676, 0.9093], ["Ta", 0.373, 0.0038, 0.9448], ["O", 0.9025, 0.0878, 0.7001], ["La", 0.9908, 0.348, 0.736], ["La", 0.2659, 0.0169, 0.8111], ["O", 0.7145, 0.3291, 0.8002], ["O", 0.8433, 0.7272, 0.8172], ["O", 0.4472, 0.453, 0.6461], ["O", 0.3034, 0.2404, 0.8017], ["O", 0.9926, 0.2632, 0.822], ["O", 0.1493, 0.8628, 0.6439], ["O", 0.0074, 0.051, 0.6462], ["Ta", 0.8646, 0.9813, 0.9371], ["O", 0.855, 0.3688, 0.6988], ["O", 0.9868, 0.5631, 0.7731], ["La", 0.746, 0.2083, 0.9245], ["O", 0.538, 0.3925, 0.9079], ["O", 0.3098, 0.6512, 0.9619], ["O", 0.5623, 0.501, 0.8152], ["Ta", 0.6712, 0.2863, 0.8402], ["O", 0.5257, 0.5635, 0.7323], ["La", 0.759, 0.9584, 0.7416], ["Ta", 0.2913, 0.4596, 0.6711], ["O", 0.2465, 0.5998, 0.905], ["O", 0.3464, 0.146, 0.9597], ["O", 0.5403, 0.9085, 0.881], ["O", 0.4559, 0.9725, 0.6452], ["Ta", 0.9177, 0.5037, 0.8795], ["O", 0.0215, 0.7051, 0.8831], ["O", 0.949, 0.1471, 0.7675], ["Ta", 0.8286, 0.4804, 0.6729], ["O", 0.6659, 0.3308, 0.9606], ["O", 0.1538, 0.3284, 0.6423], ["O", 0.7829, 0.2796, 0.872], ["O", 0.1614, 0.3603, 0.9569], ["O", 0.0669, 0.5187, 0.8553], ["Ta", 0.6491, 0.47, 0.94], ["O", 0.089, 0.8692, 0.7663], ["O", 0.5191, 0.9938, 0.9632], ["O", 0.883, 0.1073, 0.9065], ["La", 0.0455, 0.2965, 0.8699], ["O", 0.8385, 0.1825, 0.6453], ["Ta", 0.5944, 0.9174, 0.8444], ["O", 0.7049, 0.8547, 0.9577], ["La", 0.2881, 0.918, 0.7364], ["O", 0.4446, 0.1065, 0.7682], ["O", 0.3357, 0.6231, 0.646], ["La", 0.3545, 0.1791, 0.8915], ["O", 0.5302, 0.8323, 0.7258], ["La", 0.0072, 0.7554, 0.9345], ["Ta", 0.6585, 0.6934, 0.8031], ["O", 0.6091, 0.7479, 0.8372], ["O", 0.7753, 0.6612, 0.7662], ["La", 0.1983, 0.6018, 0.8021], ["O", 0.8094, 0.0083, 0.843], ["O", 0.9662, 0.4943, 0.6468], ["O", 0.1051, 0.3555, 0.6911], ["O", 0.3507, 0.1613, 0.6441], ["La", 0.929, 0.8403, 0.6758], ["Ta", 0.9239, 0.083, 0.8069], ["Ta", 0.1625, 0.5162, 0.9402], ["O", 0.6552, 0.3463, 0.6476], ["La", 0.9593, 0.8626, 0.8586], ["O", 0.4897, 0.2516, 0.8468], ["Ta", 0.981, 0.1879, 0.6664], ["Ta", 0.6304, 0.2488, 0.7645], ["O", 0.8845, 0.6272, 0.7028], ["O", 0.3139, 0.7507, 0.7609], ["O", 0.8335, 0.6447, 0.647], ["O", 0.787, 0.4849, 0.8499], ["O", 0.3488, 0.5967, 0.701], ["O", 0.2495, 0.9168, 0.9124]]}, "structure_after_r2scan": {"lattice_angstrom": [[9.567, 5.524, 0.0], [-9.567, 5.524, 0.0], [0.0, 0.0, 46.251]], "sites_fractional": [["Ga", 0.9951, 0.5, 0.6079], ["Ga", 0.1605, 0.834, 0.6051], ["Ga", 0.9991, 0.0061, 0.6056], ["Ga", 0.1649, 0.3335, 0.6028], ["Ga", 0.3312, 0.6615, 0.6068], ["Ga", 0.3329, 0.1661, 0.6044], ["Ga", 0.4937, 0.4967, 0.6072], ["Ga", 0.6707, 0.8332, 0.6085], ["Ga", 0.4928, 0.9964, 0.6065], ["Ga", 0.6642, 0.3342, 0.6073], ["Ga", 0.8284, 0.6619, 0.6077], ["Ga", 0.829, 0.1676, 0.6052], ["N", 0.1647, 0.6663, 0.5941], ["N", 0.3292, 0.9982, 0.5913], ["N", 0.1671, 0.1668, 0.5916], ["N", 0.3318, 0.499, 0.5913], ["N", 0.4995, 0.8308, 0.5939], ["N", 0.4993, 0.334, 0.5925], ["N", 0.6621, 0.6626, 0.5937], ["N", 0.8315, 0.0022, 0.5923], ["N", 0.6607, 0.1656, 0.5935], ["N", 0.83, 0.4979, 0.5924], ["N", 0.992, 0.834, 0.5929], ["N", 0.9968, 0.3354, 0.5922], ["Ga", 0.1664, 0.6661, 0.5511], ["Ga", 0.3332, 0.9997, 0.5499], ["Ga", 0.1668, 0.1661, 0.5497], ["Ga", 0.3343, 0.5006, 0.5498], ["Ga", 0.5004, 0.8329, 0.5514], ["Ga", 0.5007, 0.3343, 0.5505], ["Ga", 0.6661, 0.6661, 0.5514], ["Ga", 0.8326, 0.9998, 0.5504], ["Ga", 0.6655, 0.1668, 0.5508], ["Ga", 0.8329, 0.4999, 0.5508], ["Ga", 0.9981, 0.8331, 0.5507], ["Ga", 0.9991, 0.3342, 0.5502], ["N", 0.0, 0.5, 0.5366], ["N", 0.1667, 0.8333, 0.5366], ["N", 0.0, 0.0, 0.5366], ["N", 0.1667, 0.3333, 0.5366], ["N", 0.3333, 0.6667, 0.5366], ["N", 0.3333, 0.1667, 0.5366], ["N", 0.5, 0.5, 0.5366], ["N", 0.6667, 0.8333, 0.5366], ["N", 0.5, 0.0, 0.5366], ["N", 0.6667, 0.3333, 0.5366], ["N", 0.8333, 0.6667, 0.5366], ["N", 0.8333, 0.1667, 0.5366], ["Ga", 0.0, 0.5, 0.4943], ["Ga", 0.1667, 0.8333, 0.4943], ["Ga", 0.0, 0.0, 0.4943], ["Ga", 0.1667, 0.3333, 0.4943], ["Ga", 0.3333, 0.6667, 0.4943], ["Ga", 0.3333, 0.1667, 0.4943], ["Ga", 0.5, 0.5, 0.4943], ["Ga", 0.6667, 0.8333, 0.4943], ["Ga", 0.5, 0.0, 0.4943], ["Ga", 0.6667, 0.3333, 0.4943], ["Ga", 0.8333, 0.6667, 0.4943], ["Ga", 0.8333, 0.1667, 0.4943], ["N", 0.1667, 0.6667, 0.4805], ["N", 0.3333, 1.0, 0.4805], ["N", 0.1667, 0.1667, 0.4805], ["N", 0.3333, 0.5, 0.4805], ["N", 0.5, 0.8333, 0.4805], ["N", 0.5, 0.3333, 0.4805], ["N", 0.6667, 0.6667, 0.4805], ["N", 0.8333, 1.0, 0.4805], ["N", 0.6667, 0.1667, 0.4805], ["N", 0.8333, 0.5, 0.4805], ["N", 0.0, 0.8333, 0.4805], ["N", 1.0, 0.3333, 0.4805], ["Ga", 0.1667, 0.6667, 0.4382], ["Ga", 0.3333, 1.0, 0.4382], ["Ga", 0.1667, 0.1667, 0.4382], ["Ga", 0.3333, 0.5, 0.4382], ["Ga", 0.5, 0.8333, 0.4382], ["Ga", 0.5, 0.3333, 0.4382], ["Ga", 0.6667, 0.6667, 0.4382], ["Ga", 0.8333, 1.0, 0.4382], ["Ga", 0.6667, 0.1667, 0.4382], ["Ga", 0.8333, 0.5, 0.4382], ["Ga", 0.0, 0.8333, 0.4382], ["Ga", 1.0, 0.3333, 0.4382], ["N", 0.0, 0.5, 0.4243], ["N", 0.1667, 0.8333, 0.4243], ["N", 0.0, 0.0, 0.4243], ["N", 0.1667, 0.3333, 0.4243], ["N", 0.3333, 0.6667, 0.4243], ["N", 0.3333, 0.1667, 0.4243], ["N", 0.5, 0.5, 0.4243], ["N", 0.6667, 0.8333, 0.4243], ["N", 0.5, 0.0, 0.4243], ["N", 0.6667, 0.3333, 0.4243], ["N", 0.8333, 0.6667, 0.4243], ["N", 0.8333, 0.1667, 0.4243], ["Ga", 0.0, 0.5, 0.382], ["Ga", 0.1667, 0.8333, 0.382], ["Ga", 0.0, 0.0, 0.382], ["Ga", 0.1667, 0.3333, 0.382], ["Ga", 0.3333, 0.6667, 0.382], ["Ga", 0.3333, 0.1667, 0.382], ["Ga", 0.5, 0.5, 0.382], ["Ga", 0.6667, 0.8333, 0.382], ["Ga", 0.5, 0.0, 0.382], ["Ga", 0.6667, 0.3333, 0.382], ["Ga", 0.8333, 0.6667, 0.382], ["Ga", 0.8333, 0.1667, 0.382], ["N", 0.1667, 0.6667, 0.3682], ["N", 0.3333, 1.0, 0.3682], ["N", 0.1667, 0.1667, 0.3682], ["N", 0.3333, 0.5, 0.3682], ["N", 0.5, 0.8333, 0.3682], ["N", 0.5, 0.3333, 0.3682], ["N", 0.6667, 0.6667, 0.3682], ["N", 0.8333, 1.0, 0.3682], ["N", 0.6667, 0.1667, 0.3682], ["N", 0.8333, 0.5, 0.3682], ["N", 0.0, 0.8333, 0.3682], ["N", 1.0, 0.3333, 0.3682], ["H", 0.3333, 1.0, 0.3461], ["H", 0.1667, 0.1667, 0.3461], ["H", 0.3333, 0.5, 0.3461], ["H", 0.5, 0.8333, 0.3461], ["H", 0.6667, 0.6667, 0.3461], ["H", 0.6667, 0.1667, 0.3461], ["H", 0.8333, 0.5, 0.3461], ["H", 0.0, 0.8333, 0.3461], ["H", 1.0, 0.3333, 0.3461], ["Ga", 0.0028, 0.5058, 0.0009], ["Ga", 0.1756, 0.8356, 0.0036], ["Ga", 0.0044, 0.0011, 0.0], ["Ga", 0.1687, 0.3381, 0.9964], ["Ga", 0.3348, 0.6665, 0.001], ["Ga", 0.3373, 0.1702, 0.0008], ["Ga", 0.5017, 0.5017, 0.0012], ["Ga", 0.6713, 0.8348, 0.9976], ["Ga", 0.5077, 0.0002, 0.0021], ["Ga", 0.668, 0.3321, 0.0014], ["Ga", 0.8288, 0.6652, 0.0012], ["Ga", 0.8387, 0.1642, 0.9989], ["N", 0.1697, 0.6672, 0.0158], ["N", 0.3417, 0.0059, 0.0154], ["N", 0.1695, 0.1716, 0.0123], ["N", 0.3334, 0.4978, 0.0137], ["N", 0.5049, 0.8317, 0.0136], ["N", 0.5028, 0.3341, 0.0147], ["N", 0.6667, 0.6705, 0.0144], ["N", 0.8369, 0.9985, 0.0139], ["N", 0.6743, 0.1687, 0.0139], ["N", 0.8341, 0.5006, 0.0143], ["N", 0.0023, 0.8325, 0.0134], ["N", 0.0023, 0.3357, 0.0126], ["Ga", 0.167, 0.6662, 0.0571], ["Ga", 0.335, 0.0015, 0.0569], ["Ga", 0.167, 0.1683, 0.0554], ["Ga", 0.3326, 0.4988, 0.0557], ["Ga", 0.5011, 0.8325, 0.0559], ["Ga", 0.5003, 0.3335, 0.0564], ["Ga", 0.6664, 0.6679, 0.0562], ["Ga", 0.8331, 0.9993, 0.0558], ["Ga", 0.6684, 0.1673, 0.0562], ["Ga", 0.8337, 0.5002, 0.0563], ["Ga", 0.9997, 0.8333, 0.0561], ["Ga", 0.0006, 0.3333, 0.0552], ["N", 0.0, 0.5, 0.07], ["N", 0.1667, 0.8333, 0.07], ["N", 0.0, 0.0, 0.07], ["N", 0.1667, 0.3333, 0.07], ["N", 0.3333, 0.6667, 0.07], ["N", 0.3333, 0.1667, 0.07], ["N", 0.5, 0.5, 0.07], ["N", 0.6667, 0.8333, 0.07], ["N", 0.5, 0.0, 0.07], ["N", 0.6667, 0.3333, 0.07], ["N", 0.8333, 0.6667, 0.07], ["N", 0.8333, 0.1667, 0.07], ["Ga", 0.0, 0.5, 0.1123], ["Ga", 0.1667, 0.8333, 0.1123], ["Ga", 0.0, 0.0, 0.1123], ["Ga", 0.1667, 0.3333, 0.1123], ["Ga", 0.3333, 0.6667, 0.1123], ["Ga", 0.3333, 0.1667, 0.1123], ["Ga", 0.5, 0.5, 0.1123], ["Ga", 0.6667, 0.8333, 0.1123], ["Ga", 0.5, 0.0, 0.1123], ["Ga", 0.6667, 0.3333, 0.1123], ["Ga", 0.8333, 0.6667, 0.1123], ["Ga", 0.8333, 0.1667, 0.1123], ["N", 0.1667, 0.6667, 0.1261], ["N", 0.3333, 1.0, 0.1261], ["N", 0.1667, 0.1667, 0.1261], ["N", 0.3333, 0.5, 0.1261], ["N", 0.5, 0.8333, 0.1261], ["N", 0.5, 0.3333, 0.1261], ["N", 0.6667, 0.6667, 0.1261], ["N", 0.8333, 1.0, 0.1261], ["N", 0.6667, 0.1667, 0.1261], ["N", 0.8333, 0.5, 0.1261], ["N", 0.0, 0.8333, 0.1261], ["N", 1.0, 0.3333, 0.1261], ["Ga", 0.1667, 0.6667, 0.1685], ["Ga", 0.3333, 1.0, 0.1685], ["Ga", 0.1667, 0.1667, 0.1685], ["Ga", 0.3333, 0.5, 0.1685], ["Ga", 0.5, 0.8333, 0.1685], ["Ga", 0.5, 0.3333, 0.1685], ["Ga", 0.6667, 0.6667, 0.1685], ["Ga", 0.8333, 1.0, 0.1685], ["Ga", 0.6667, 0.1667, 0.1685], ["Ga", 0.8333, 0.5, 0.1685], ["Ga", 0.0, 0.8333, 0.1685], ["Ga", 1.0, 0.3333, 0.1685], ["N", 0.0, 0.5, 0.1823], ["N", 0.1667, 0.8333, 0.1823], ["N", 0.0, 0.0, 0.1823], ["N", 0.1667, 0.3333, 0.1823], ["N", 0.3333, 0.6667, 0.1823], ["N", 0.3333, 0.1667, 0.1823], ["N", 0.5, 0.5, 0.1823], ["N", 0.6667, 0.8333, 0.1823], ["N", 0.5, 0.0, 0.1823], ["N", 0.6667, 0.3333, 0.1823], ["N", 0.8333, 0.6667, 0.1823], ["N", 0.8333, 0.1667, 0.1823], ["Ga", 0.0, 0.5, 0.2246], ["Ga", 0.1667, 0.8333, 0.2246], ["Ga", 0.0, 0.0, 0.2246], ["Ga", 0.1667, 0.3333, 0.2246], ["Ga", 0.3333, 0.6667, 0.2246], ["Ga", 0.3333, 0.1667, 0.2246], ["Ga", 0.5, 0.5, 0.2246], ["Ga", 0.6667, 0.8333, 0.2246], ["Ga", 0.5, 0.0, 0.2246], ["Ga", 0.6667, 0.3333, 0.2246], ["Ga", 0.8333, 0.6667, 0.2246], ["Ga", 0.8333, 0.1667, 0.2246], ["N", 0.1667, 0.6667, 0.2385], ["N", 0.3333, 1.0, 0.2385], ["N", 0.1667, 0.1667, 0.2385], ["N", 0.3333, 0.5, 0.2385], ["N", 0.5, 0.8333, 0.2385], ["N", 0.5, 0.3333, 0.2385], ["N", 0.6667, 0.6667, 0.2385], ["N", 0.8333, 1.0, 0.2385], ["N", 0.6667, 0.1667, 0.2385], ["N", 0.8333, 0.5, 0.2385], ["N", 0.0, 0.8333, 0.2385], ["N", 1.0, 0.3333, 0.2385], ["H", 0.3333, 1.0, 0.2605], ["H", 0.1667, 0.1667, 0.2605], ["H", 0.3333, 0.5, 0.2605], ["H", 0.5, 0.8333, 0.2605], ["H", 0.6667, 0.6667, 0.2605], ["H", 0.6667, 0.1667, 0.2605], ["H", 0.8333, 0.5, 0.2605], ["H", 0.0, 0.8333, 0.2605], ["H", 1.0, 0.3333, 0.2605], ["O", 0.8433, 0.1375, 0.9597], ["O", 0.229, 0.5008, 0.7564], ["O", 0.822, 0.5211, 0.9155], ["O", 0.2209, 0.9972, 0.8579], ["O", 0.7833, 0.9231, 0.789], ["O", 0.8038, 0.6491, 0.9616], ["O", 0.4973, 0.1265, 0.9141], ["Ta", 0.3772, 0.3975, 0.8314], ["La", 0.2786, 0.8061, 0.8745], ["O", 0.3443, 0.3408, 0.6923], ["Ta", 0.971, 0.7227, 0.7855], ["O", 0.7584, 0.7807, 0.7126], ["Ta", 0.4037, 0.6571, 0.7438], ["O", 0.2099, 0.855, 0.9647], ["O", 0.5841, 0.1209, 0.8329], ["O", 0.4054, 0.8419, 0.8294], ["O", 0.0982, 0.7704, 0.8177], ["O", 0.6658, 0.4108, 0.745], ["O", 0.0467, 0.0411, 0.8196], ["O", 0.1681, 0.9713, 0.6965], ["O", 0.2514, 0.3064, 0.8648], ["La", 0.5125, 0.8246, 0.6739], ["O", 0.0065, 0.994, 0.9596], ["Ta", 0.2991, 0.982, 0.6686], ["O", 0.5194, 0.4926, 0.9625], ["O", 0.0204, 0.5409, 0.961], ["O", 0.4486, 0.153, 0.6937], ["O", 0.3189, 0.5247, 0.8275], ["Ta", 0.4802, 0.3128, 0.673], ["O", 0.983, 0.4037, 0.9081], ["Ta", 0.7018, 0.5966, 0.7269], ["O", 0.7416, 0.1909, 0.7528], ["O", 0.325, 0.8569, 0.6922], ["O", 0.6377, 0.4655, 0.692], ["O", 0.5273, 0.7038, 0.7774], ["O", 0.6934, 0.8398, 0.6474], ["O", 0.8972, 0.8715, 0.9087], ["Ta", 0.3697, 0.0146, 0.9446], ["O", 0.9015, 0.0793, 0.6986], ["La", 0.9985, 0.363, 0.7367], ["La", 0.2684, 0.0401, 0.8103], ["O", 0.7142, 0.3556, 0.8028], ["O", 0.8492, 0.74, 0.8162], ["O", 0.4487, 0.4548, 0.6465], ["O", 0.3062, 0.2685, 0.8031], ["O", 0.0281, 0.3007, 0.8151], ["O", 0.1492, 0.8656, 0.6437], ["O", 0.008, 0.0529, 0.6455], ["Ta", 0.8577, 0.98, 0.9364], ["O", 0.8555, 0.3735, 0.699], ["O", 0.9904, 0.5733, 0.7732], ["La", 0.7374, 0.2059, 0.9234], ["O", 0.54, 0.4044, 0.9086], ["O", 0.3067, 0.6462, 0.9624], ["O", 0.5671, 0.5292, 0.8176], ["Ta", 0.6622, 0.3169, 0.8422], ["O", 0.5258, 0.5672, 0.7342], ["La", 0.7599, 0.9645, 0.7407], ["Ta", 0.2924, 0.461, 0.6718], ["O", 0.2333, 0.6327, 0.9075], ["O", 0.3451, 0.1552, 0.9606], ["O", 0.5485, 0.9351, 0.88], ["O", 0.4554, 0.9726, 0.6453], ["Ta", 0.9231, 0.5118, 0.8805], ["O", 0.028, 0.7139, 0.8841], ["O", 0.9658, 0.159, 0.7632], ["Ta", 0.8297, 0.4863, 0.6732], ["O", 0.6659, 0.3339, 0.9606], ["O", 0.156, 0.3297, 0.6426], ["O", 0.778, 0.2952, 0.8716], ["O", 0.1598, 0.3608, 0.9562], ["O", 0.0606, 0.52, 0.8544], ["Ta", 0.6531, 0.4769, 0.9404], ["O", 0.1021, 0.885, 0.7667], ["O", 0.5179, 0.0025, 0.9622], ["O", 0.866, 0.0988, 0.9051], ["La", 0.0183, 0.2847, 0.8655], ["O", 0.8396, 0.1851, 0.6453], ["Ta", 0.5936, 0.9505, 0.8426], ["O", 0.7002, 0.8528, 0.9574], ["La", 0.3018, 0.9316, 0.7364], ["O", 0.4509, 0.1216, 0.7697], ["O", 0.3362, 0.6237, 0.6462], ["La", 0.3427, 0.1967, 0.8935], ["O", 0.5286, 0.8431, 0.7255], ["La", 0.0092, 0.7636, 0.9347], ["Ta", 0.6677, 0.7169, 0.8037], ["O", 0.6357, 0.7956, 0.8365], ["O", 0.7851, 0.6766, 0.7653], ["La", 0.1923, 0.6008, 0.8033], ["O", 0.8077, 0.0754, 0.8357], ["O", 0.9674, 0.4988, 0.6471], ["O", 0.105, 0.3564, 0.6914], ["O", 0.3523, 0.1635, 0.6444], ["La", 0.9291, 0.8461, 0.6763], ["Ta", 0.9397, 0.1109, 0.8032], ["Ta", 0.1565, 0.5188, 0.9401], ["O", 0.6566, 0.3504, 0.6478], ["La", 0.9678, 0.8599, 0.8577], ["O", 0.4847, 0.2946, 0.8501], ["Ta", 0.982, 0.1893, 0.6662], ["Ta", 0.6373, 0.264, 0.7671], ["O", 0.8854, 0.6334, 0.7029], ["O", 0.3168, 0.7593, 0.7616], ["O", 0.8339, 0.6495, 0.647], ["O", 0.79, 0.5113, 0.8535], ["O", 0.352, 0.5991, 0.7017], ["O", 0.2395, 0.9387, 0.913]]}, "definitions": "The barrier for holes is the channel's valence edge less the insulator's, and that for electrons is the insulator's conduction edge less the channel's. By our own rule, the glass's valence edge passes over one filled level for every 20 anions, which in oxides usually puts it 0.2 to 0.7 eV under the highest, and with nitrogen can put it further. Its conduction edge passes over up to as many empty levels that are spread over fewer than ten atoms.", "run_times": ["r²SCAN and HSE06 on the channel's crystal (4 atoms): 11 s on 16 vCPUs (Intel Xeon).", "melt, quench and vibrations of the glass with PET-MAD, 6 runs (93 atoms): 1,301 to 1,402 s each on 4 vCPUs (AMD EPYC).", "r²SCAN relaxation of the glass in the DFT code, 6 runs (93 atoms): 274 to 782 s each on 16 vCPUs (AMD EPYC, Intel Xeon).", "levels of the glass in the DFT code, once with HSE06 and twice with dielectric-dependent PBE0, 6 runs (93 atoms): 253 to 1,895 s each on 16 vCPUs (AMD EPYC, Intel Xeon).", "melt and quench of the insulator on the channel with PET-MAD, 10 runs (276 atoms): 1,216 to 1,823 s each on 16 vCPUs (AMD EPYC).", "r²SCAN relaxation of the stack in the DFT code, 10 runs (366 atoms): 496 to 936 s each on 16 vCPUs (Intel Xeon)."]}